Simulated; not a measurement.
{"formula": "Na3P11", "space_group": "Pbcn", "property": "orbital make-up of the electronic states", "method": {"name": "r²SCAN, with Löwdin's projections of the states", "program": "our DFT code", "known_error": "In our tests on 61 crystals, our DFT code and VASP agreed within 0.05 eV on a centre and 1 point on a share nine times in ten, but another choice of orbitals often changes a share by 10 to 60% of itself, and typically moves a centre by 0.1 eV, or by 0.3 for an early metal's d and 0.7 for a metal's p."}, "notes": ["Our DFT code projects the states on free atoms' orbitals, made orthogonal by Löwdin's method, and our own script averages over energy, so counts and shares are approximate.", "A shell's centre is the mean energy of the middle 80% of its filled states, over all its element's atoms, and its marks are the means around their 10% and 90% points. Its count includes its share of the bonds, so a formally empty shell has one too.", "Energies are from the valence-band top, and states are counted down to −17 eV. A shell may have gaps between its marks, so its centre is a mean and needn't be a level. Weight in a distant band can pull a mark far out, and the centre too.", "The shares of the highest filled and the lowest empty state are means over any states that are degenerate with them. Those within 0.3 eV can differ, since a flatter band nearby can outweigh that state.", "The rest of the states lies in shells that aren't named, such as most elements' outer s, or in no orbital, as between the atoms. Most metals' empty p shells aren't projected on, so their neighbours' counts and shares take in part of that weight.", "The remaining notes are on the crystal's structure and ground state.", "The gap in r²SCAN is typically 20 to 30% too narrow, by our tests."], "values": {"filled_shells": {"P 3p": {"electrons_per_atom": 3.5, "centre_eV": -3.21, "lower_mark_eV": -9.1, "upper_mark_eV": -0.4}}, "shares_within_0.3_eV_of_the_valence_band_top_percent": {"P 3p": 92, "the rest": 8}, "shares_within_0.3_eV_of_the_conduction_band_bottom_percent": {"P 3p": 73, "the rest": 27}, "shares_of_the_highest_filled_state_percent": {"P 3p": 92, "the rest": 8}, "shares_of_the_lowest_empty_state_percent": {"P 3p": 73, "the rest": 27}}, "structure": {"cell": {"a": 9.825, "b": 12.469, "c": 10.493}, "sites": [["Na", "4c", 0, 0.2469, 0.25], ["Na", "8d", 0.2429, 0.4955, 0.5781], ["P", "4c", 0, 0.0047, 0.25], ["P", "8d", 0.019, 0.3537, 0.507], ["P", "8d", 0.0856, 0.1111, 0.8819], ["P", "8d", 0.0882, 0.3861, 0.8156], ["P", "8d", 0.1005, 0.2003, 0.5664], ["P", "8d", 0.1924, 0.2321, 0.7598]], "relaxed_in": "r²SCAN", "starting_structure": "a measured one from the Crystallography Open Database"}, "ground_state": {"method": "r²SCAN", "program": "our DFT code", "energy_above_hull_meV_per_atom": 0, "magnetic_order": "none"}, "run_times": {"this_property": ["Our DFT code, r²SCAN single point with density of states (56 atoms, 3×3×3 k-mesh, 180-point k-mesh for the density of states): 2.4 min on 16 vCPUs (AMD EPYC)."]}}